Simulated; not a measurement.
{"fragment": "CH2NH2", "formula": "CH4N", "face": "NiSi(111)", "about": "Part of a network of reactions for the thermal atomic layer deposition of NiSi on itself. The slab was cut from the crystal at rev-vdW-DF2's lattice (a = 5.156, b = 3.364, c = 5.600 Å), and is 8.2 Å thick, with its lowest 57% of atoms held and Ni and Si outermost. In rev-vdW-DF2 it had the lowest surface energy, by only 1 to 3%, of 39 endings of 9 low-index faces that aren't polar, each in its smallest cell, at chemical potentials midway between those of the film's equilibria with its two neighbouring solids. In rev-vdW-DF2's tests of this slab with Cl, CO and an adatom, a finer k-mesh than the energies' moved an energy of adsorption by up to 0.01 eV (0.8%), a wider cell (where the site was the same) by 0.009 eV (0.7%), and more held layers by 0.03 eV (2.3%), where the percentages are of those energies' mean size.", "method": "Plane-wave PAW DFT. rev-vdW-DF2 made the structures and vibrations, from starts that learned potentials proposed, and r²SCAN+rVV10, optB88-vdW and RPBE are single points on those structures. optB88-vdW is close kin to rev-vdW-DF2, so their agreement shows little, and RPBE has no dispersion, so it binds large fragments too weakly. A star marks what is adsorbed. Each fragment is alone in its cell on a clean face, where a film that grows is crowded and rough. Energies are electronic, with no zero-point energy unless they say so. The slab is Ni42Si48, with its lowest 51 atoms held, in a cell of 1.16 nm² by 25 Å, with a dipole correction. Its k-mesh is 2×2 shifted for structures and 3×3 shifted for energies, which are extrapolated from a Gaussian smearing of 0.2 eV. Each energy had a search for lower electronic states. rev-vdW-DF2's also tested for a magnet, and the other methods have spin only where it found one. Free molecules and solids were relaxed in rev-vdW-DF2 too, in cells and meshes of their own, and each method has one cutoff for them and the slab. Atoms count as bonded within 1.22 times the sum of their covalent radii plus 0.1 Å, and hollows of different stacking aren't told apart. Wavenumbers are with the slab held still, so by the reduced mass the stretch of a bond to one of its atoms is too low, by up to about half where that atom is much the lighter.", "search": "The learned potential PET-MAD relaxed 40 starts, which were made by docking it at random sites. It then tried 16 changes to the lowest. Another learned potential relaxed 96 more starts. DFT relaxed 5 of the proposed structures.", "known_errors": ["Against 9 binding energies of H, O and small molecules on Ru, Rh and Ir, derived from measurements, the mean absolute error was 0.33 eV (29% of the mean size) in rev-vdW-DF2, 0.49 (43%) in r²SCAN+rVV10, 0.33 (29%) in optB88-vdW and 0.29 (25%) in RPBE. In rev-vdW-DF2, all of them were too strong. RPBE's error is mostly that of NH₃ and two alkanes, which it binds too weakly or not at all. In rev-vdW-DF2, 7 differences between them of over 0.2 eV (0.61 on average) were 25% off, and 100% had the right sign. So rev-vdW-DF2 missed our pass mark (0.2 eV and 25%, with differences under 50% off and 85% right in sign). Trends between faces are barely tested. No measured case had a halogen, a precursor or a large ligand, or was on Mo or a compound.", "A random 75 early fragments were searched again, about three times as hard and from another seed. In rev-vdW-DF2 that found a state over 0.1 eV lower (3% of a mean formation energy) in 6 of them, by at most 0.8 eV. The larger ones among them had had about 50 to 65 starts on PET-MAD, where later ones have 112."], "formation_energy_eV": {"reaction": "CH4(g) + NH3(g) → CH2NH2* + 1.5 H2(g)", "rev-vdW-DF2": -0.06, "r²SCAN+rVV10": -0.11, "optB88-vdW": -0.06, "RPBE": 0.72, "range": "0.83 eV, 349% of their mean size (0.05 eV without RPBE)", "signs": "differ, but only by RPBE's"}, "in_rev-vdW-DF2": {"bonded": "C to 1 Si; N to 1 Si", "bonds_to_the_slab_Å": {"C1–Si(s)": [1.95], "N4–Si(s)": [2.05]}, "own_bonds_Å": {"C1–H2": 1.1, "C1–H3": 1.1, "C1–N4": 1.5, "N4–H5": 1.03, "N4–H6": 1.03}, "bader_charge_e": -0.64, "bader_charges_e": {"C1": -0.33, "H2": 0.03, "H3": 0.04, "N4": -1.16, "H5": 0.38, "H6": 0.39}, "work_function_eV": {"clean": 4.92, "with_it": 4.03}, "largest_move_of_a_slab_atom_Å": 0.27, "poses_and_their_eV_above_it_on_the_structures_mesh": [["C to 1 Si; N to 1 Si", 0.0], ["C to 1 Si; N to 1 Si", 0.16], ["C to 1 Si; N to 1 Si", 0.19], ["C to 1 Si; N to 1 Ni", 0.24]], "structure_Å": "C1 0.00 0.00 1.73; H2 0.57 -0.42 2.57; H3 -0.15 1.07 1.90; N4 -1.35 -0.65 1.66; H5 -1.29 -1.62 1.98; H6 -2.03 -0.16 2.26; Si(s) 0.92 -0.15 0.02; Si(s) -2.20 -0.82 -0.20"}, "run_times": ["a search for a fragment's poses with the learned potential PET-MAD (96 atoms): 238 s on 16 vCPUs (AMD EPYC).", "relaxations with a learned potential, and not DFT (96 atoms): 10 s on one shared H100.", "rev-vdW-DF2 relaxation of a slab, 6 runs (90 to 96 atoms): 40 to 228 s each on 16 vCPUs (AMD EPYC).", "rev-vdW-DF2 single point on a slab, with a search for lower electronic states, 3 runs (90 to 96 atoms): 27 to 510 s each on 16 vCPUs (AMD EPYC).", "r²SCAN+rVV10 single point on a slab, with a search for lower electronic states, 2 runs (90 to 96 atoms): 126 to 207 s each on 16 vCPUs (AMD EPYC).", "optB88-vdW single point on a slab, with a search for lower electronic states, 2 runs (90 to 96 atoms): 44 to 79 s each on 16 vCPUs (AMD EPYC).", "RPBE single point on a slab, with a search for lower electronic states, 2 runs (90 to 96 atoms): 29 to 60 s each on 16 vCPUs (AMD EPYC).", "rev-vdW-DF2 force constants of an adsorbate by finite differences in the DFT code (96 atoms): 833 s on 16 vCPUs (AMD EPYC)."]}